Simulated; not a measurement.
{"material": "amorphous SiO₂/largely crystalline HfO₂ with an oxide layer of 75% Sm and 25% Ta", "family": "dipole layers between amorphous silica and largely crystalline hafnia", "design": {"dopant": "Sm", "codopant": "Ta", "share": 25}, "added_cations_1e14_per_cm2": {"Sm": 5.44, "Ta": 1.81}, "method": "Learned potentials made this structure. NEP89 quenched the two films, and PET-MAD relaxed them, and then, with every mass set to 25 u, melted the middle of the stack at 5000 K, held it at 3200 K for 4.5 ps, cooled it to 1400 K in 9 ps and then to 100 K, and relaxed it. r²SCAN in our DFT code at 500 eV (PAW, Γ point, dipole correction) then relaxed it for up to 12 steps, towards 0.12 eV/Å. Atoms tagged 0 stayed where the potentials put them, and those tagged 2 moved as one body. The undoped stacks' and crystalline oxides' values were calculated beforehand in our DFT code, with the same PAW files. A threshold shift is the vacuum step of a blank, which is the same stack with a layer of HfO₂, less this stack's. The learned potential is poor for open 4f shells, so it melted Y in place of Sm, and only the DFT relaxation tells the two apart. There Sm is trivalent, with its 4f electrons held in the core, so their levels are left out of the gap.", "check_against_measurements": "This method missed its check: for six elements, differences between mean shifts were 0.32 V off, where 0.25 was allowed and predicting no change gives 0.44. That supports a large change's direction, and not its size. The other quantities are unchecked. No measured shift was compared for Sm.", "limits": "There is no silicon channel, gate metal or fixed charge, and the layer was put at the interface by hand. The potentials have no explicit long-range electrostatics. PET-MAD's energies favour large dipoles more than r²SCAN's do, so it probably exaggerates differences between layers. The slab's free faces can set its gap. The melt's height is fixed by an assumed volume for each oxide, which the added thickness mostly repeats.", "note": "This is one small glass. Its step scatters from glass to glass by 0.6 to 1.2 V, depending on the layer, so only the mean of many is a prediction. A state's shares are as our DFT code divides it among the atoms, and another division would give other shares.", "caution": "Some of these results are doubtful; see the notes after them.", "zero_of_the_shifts": "The blank only adds HfO₂ to HfO₂, which should shift nothing, yet its vacuum step lies 0.26 ± 0.05 V from that of the stack with no layer, for an unknown cause. So the zero of these shifts is unsure by about that much, and those from the blank were mostly more negative than the measured ones.", "threshold_shift_of_all_cells_V": {"mean": -0.351, "standard_error": 0.07, "cells": 128, "mean_from_the_stack_with_no_layer": -0.087}, "r2SCAN": {"vacuum_step_hafnia_less_silica_eV": -0.602, "slab_gap_eV": 4.236, "highest_filled_state_shares": {"O": 0.93, "Si": 0.01, "Hf": 0.06, "Sm": 0.01, "Ta": 0.0}, "lowest_empty_state_shares": {"O": 0.57, "Si": 0.09, "Hf": 0.04, "Sm": 0.25, "Ta": 0.05}, "threshold_shift_V": -0.826, "largest_force_left_eV_per_angstrom": 0.069, "dopants": {"Sm": {"effective_coordination_number": 5.1, "oxygen_bond_angstrom": 2.324, "share_of_its_oxygens_on_Si": 0.52, "share_of_its_oxygens_on_Hf": 0.35}, "Ta": {"effective_coordination_number": 4.94, "oxygen_bond_angstrom": 1.945, "share_of_its_oxygens_on_Si": 0.0, "share_of_its_oxygens_on_Hf": 0.56}}, "Si_O_Si_bridges": 41, "oxygens_on_one_Si": 13, "O_O_bonds": 0}, "structure_from_the_learned_potentials": {"cell_angstrom": [10.5, 10.5, 29.0], "elements": "O Si Si Si O O O Si O O O Si Si O Si O Si Si Si O Si O O Si O O O Si Si O O O O O Si O O Si O O Si O O O O Si O O Si O O O O Si O Si O O O Si Si O O Si O O O O O O O O O O O O O O O Hf O O O Hf O O O Hf O O Hf O Hf O O O O Hf O O O Hf O O Hf O O Hf Hf Hf O O O Hf O Hf O O O O O Hf Hf Hf Hf O O O Hf Hf O O Hf O O O Hf Hf Hf O Hf O O O O Sm O Sm O O O O Sm O Sm Ta O Ta O O Sm O O O Sm O", "tags": "0011110000011011100100011010011000111010011111001101010011111000110111101221211111121212122121112112222112212112212122121212211112221222112122211111111111111111111111", "positions_angstrom": [[3.377, 3.662, 5.692], [4.443, 4.417, 6.676], [6.963, 6.364, 8.869], [3.031, 9.515, 11.984], [10.19, 3.949, 12.573], [1.036, 5.716, 11.139], [4.053, 10.207, 8.141], [3.452, 9.07, 7.138], [10.32, 10.194, 5.506], [0.429, 7.787, 6.789], [9.6, 4.135, 7.004], [8.555, 2.84, 16.321], [4.57, 0.1, 9.608], [0.727, 4.237, 5.048], [5.391, 2.867, 16.071], [3.569, 1.356, 9.921], [0.798, 7.461, 11.099], [1.226, 7.245, 8.137], [0.24, 4.218, 8.122], [2.629, 5.035, 13.099], [5.361, 7.169, 6.62], [0.87, 9.965, 7.961], [9.397, 2.346, 5.015], [8.347, 7.228, 11.391], [0.862, 1.276, 9.766], [4.699, 8.564, 6.234], [7.635, 9.599, 11.362], [9.644, 3.925, 5.417], [10.428, 0.563, 8.636], [2.016, 8.242, 11.795], [9.0, 0.155, 9.333], [4.219, 6.012, 6.553], [7.773, 5.666, 7.648], [6.551, 6.678, 5.628], [2.162, 1.587, 10.677], [5.327, 3.076, 10.705], [10.194, 3.956, 9.659], [0.819, 9.331, 6.46], [5.051, 1.267, 16.429], [2.749, 7.837, 7.976], [1.814, 3.294, 5.895], [7.854, 7.289, 9.838], [2.211, 0.461, 11.909], [6.61, 9.201, 17.929], [5.628, 1.145, 12.638], [2.494, 4.669, 11.588], [6.019, 4.172, 6.283], [0.948, 5.666, 8.234], [7.656, 0.299, 10.291], [7.637, 1.764, 11.004], [9.992, 1.498, 7.382], [9.858, 7.815, 11.703], [1.41, 1.772, 5.484], [4.808, 4.263, 9.726], [2.364, 9.515, 6.01], [7.235, 5.285, 6.138], [8.973, 3.375, 17.812], [2.069, 3.126, 11.21], [0.703, 7.819, 9.547], [10.115, 4.645, 11.147], [6.363, 2.415, 11.862], [4.112, 3.984, 8.201], [5.928, 7.349, 8.148], [10.37, 1.303, 5.801], [6.104, 5.226, 9.613], [1.643, 2.324, 14.216], [1.483, 3.366, 7.493], [7.329, 7.247, 12.621], [4.205, 9.497, 10.809], [8.236, 6.773, 15.509], [3.623, 5.089, 10.524], [8.346, 4.826, 5.022], [8.723, 1.268, 20.171], [3.389, 5.315, 22.168], [10.388, 0.064, 22.164], [8.651, 3.74, 20.389], [6.887, 7.843, 21.977], [5.204, 6.725, 20.204], [6.667, 4.35, 19.102], [3.411, 8.073, 19.798], [3.347, 6.69, 18.324], [1.544, 1.58, 20.447], [6.973, 3.584, 12.79], [10.388, 3.841, 23.553], [1.692, 6.654, 20.316], [8.637, 2.548, 23.925], [4.866, 3.887, 17.204], [1.638, 1.178, 22.447], [5.131, 1.662, 20.131], [5.137, 7.8, 23.933], [3.389, 3.84, 23.55], [6.342, 8.93, 15.045], [5.14, 1.177, 22.447], [1.644, 3.126, 18.478], [8.747, 9.07, 19.579], [10.159, 9.333, 14.405], [3.387, 2.589, 21.964], [5.128, 0.198, 18.3], [3.255, 0.984, 18.472], [1.642, 4.988, 23.984], [3.388, 0.062, 22.161], [8.638, 6.433, 22.464], [1.637, 2.547, 23.918], [0.033, 0.655, 18.246], [10.389, 2.579, 19.706], [8.638, 10.244, 23.981], [10.389, 5.317, 22.172], [6.869, 8.059, 19.807], [10.387, 9.097, 23.56], [8.607, 0.016, 18.107], [0.131, 4.606, 19.589], [5.138, 2.546, 23.919], [10.381, 2.593, 21.966], [5.18, 5.471, 18.353], [5.139, 4.987, 23.983], [10.435, 7.822, 19.821], [10.379, 7.844, 21.978], [8.635, 7.801, 23.939], [6.956, 1.215, 18.328], [6.887, 2.591, 21.965], [7.146, 6.69, 18.28], [8.638, 1.18, 22.45], [7.082, 2.56, 19.879], [5.14, 6.429, 22.461], [6.89, 3.84, 23.552], [5.108, 9.298, 19.952], [1.577, 9.046, 19.457], [1.962, 0.341, 15.841], [1.824, 10.263, 17.723], [3.388, 9.096, 23.556], [6.89, 5.316, 22.169], [1.639, 10.243, 23.978], [8.713, 5.189, 18.983], [5.137, 10.242, 23.979], [1.635, 7.801, 23.931], [8.64, 4.989, 23.985], [1.772, 5.175, 18.543], [3.195, 2.536, 19.766], [6.888, 9.095, 23.559], [10.224, 6.61, 18.264], [1.638, 6.43, 22.461], [6.889, 0.062, 22.164], [3.386, 7.84, 21.976], [8.602, 6.673, 20.406], [3.592, 4.479, 19.439], [3.143, 7.362, 16.294], [8.847, 1.233, 16.257], [8.298, 4.939, 13.656], [9.502, 3.522, 15.169], [8.798, 5.571, 11.36], [3.819, 9.468, 13.383], [1.155, 8.388, 16.596], [3.561, 1.267, 14.41], [4.572, 3.087, 14.719], [6.135, 9.37, 12.897], [6.951, 7.861, 16.408], [3.669, 9.14, 17.703], [10.097, 7.92, 15.556], [6.171, 0.273, 9.511], [8.794, 8.89, 16.791], [0.138, 0.977, 14.87], [1.985, 5.436, 16.514], [0.107, 6.435, 14.517], [5.325, 6.759, 16.544], [1.191, 4.424, 14.628], [7.02, 3.205, 15.916]]}, "structure_after_r2SCAN": {"cell_angstrom": [10.5, 10.5, 29.0], "elements": "O Si Si Si O O O Si O O O Si Si O Si O Si Si Si O Si O O Si O O O Si Si O O O O O Si O O Si O O Si O O O O Si O O Si O O O O Si O Si O O O Si Si O O Si O O O O O O O O O O O O O O O Hf O O O Hf O O O Hf O O Hf O Hf O O O O Hf O O O Hf O O Hf O O Hf Hf Hf O O O Hf O Hf O O O O O Hf Hf Hf Hf O O O Hf Hf O O Hf O O O Hf Hf Hf O Hf O O O O Sm O Sm O O O O Sm O Sm Ta O Ta O O Sm O O O Sm O", "tags": "0011110000011011100100011010011000111010011111001101010011111000110111101221211111121212122121112112222112212112212122121212211112221222112122211111111111111111111111", "positions_angstrom": [[3.377, 3.662, 5.692], [4.443, 4.417, 6.676], [6.96, 6.359, 8.861], [3.005, 9.345, 11.887], [10.19, 3.772, 12.472], [1.005, 5.61, 11.077], [4.053, 10.207, 8.141], [3.452, 9.07, 7.138], [10.32, 10.194, 5.506], [0.429, 7.787, 6.789], [9.6, 4.135, 7.004], [8.438, 2.541, 16.108], [4.592, 0.03, 9.612], [0.727, 4.237, 5.048], [5.307, 2.633, 15.957], [3.602, 1.279, 9.948], [0.765, 7.336, 11.06], [1.226, 7.245, 8.137], [0.24, 4.218, 8.122], [2.651, 5.014, 13.022], [5.361, 7.169, 6.62], [0.87, 9.965, 7.961], [9.397, 2.346, 5.015], [8.364, 7.076, 11.351], [0.871, 1.265, 9.758], [4.699, 8.564, 6.234], [7.773, 9.669, 11.423], [9.644, 3.925, 5.417], [10.428, 0.563, 8.636], [2.016, 8.065, 11.735], [9.004, 0.156, 9.313], [4.219, 6.012, 6.553], [7.773, 5.666, 7.648], [6.551, 6.678, 5.628], [2.182, 1.513, 10.662], [5.28, 3.057, 10.63], [10.185, 3.865, 9.608], [0.819, 9.331, 6.46], [5.072, 0.993, 16.119], [2.749, 7.837, 7.976], [1.814, 3.294, 5.895], [7.878, 7.274, 9.814], [2.193, 0.293, 11.814], [6.551, 8.985, 17.69], [5.521, 1.074, 12.482], [2.501, 4.623, 11.523], [6.019, 4.172, 6.283], [0.948, 5.666, 8.234], [7.684, 0.295, 10.295], [7.594, 1.788, 10.93], [9.992, 1.498, 7.382], [9.847, 7.68, 11.696], [1.41, 1.772, 5.484], [4.799, 4.278, 9.702], [2.364, 9.515, 6.01], [7.235, 5.285, 6.138], [8.862, 3.017, 17.617], [2.131, 3.065, 11.161], [0.662, 7.797, 9.535], [10.098, 4.519, 11.095], [6.283, 2.366, 11.786], [4.112, 3.984, 8.201], [5.928, 7.349, 8.148], [10.37, 1.303, 5.801], [6.098, 5.239, 9.62], [1.557, 2.041, 13.894], [1.483, 3.366, 7.493], [7.296, 7.144, 12.521], [4.196, 9.36, 10.736], [8.154, 6.477, 15.398], [3.604, 5.111, 10.467], [8.346, 4.826, 5.022], [8.72, 1.073, 19.834], [3.375, 5.114, 21.825], [10.374, -0.138, 21.822], [8.656, 3.55, 20.103], [6.873, 7.641, 21.635], [5.183, 6.518, 19.908], [6.68, 4.204, 18.854], [3.381, 7.899, 19.48], [3.366, 6.527, 18.032], [1.542, 1.402, 20.085], [6.833, 3.494, 12.763], [10.374, 3.64, 23.211], [1.632, 6.457, 19.961], [8.623, 2.346, 23.582], [4.792, 3.388, 17.295], [1.624, 0.976, 22.105], [5.115, 1.455, 19.812], [5.123, 7.598, 23.591], [3.375, 3.638, 23.208], [6.054, 8.575, 14.935], [5.126, 0.975, 22.105], [1.64, 2.975, 18.129], [8.72, 8.874, 19.302], [10.151, 8.9, 14.312], [3.373, 2.387, 21.622], [5.09, 0.007, 18.04], [3.229, 0.812, 18.108], [1.628, 4.786, 23.642], [3.374, -0.14, 21.819], [8.624, 6.232, 22.122], [1.623, 2.346, 23.576], [-0.009, 0.46, 17.872], [10.369, 2.407, 19.374], [8.624, 10.042, 23.639], [10.375, 5.116, 21.83], [6.829, 7.889, 19.541], [10.373, 8.895, 23.218], [8.564, -0.179, 17.837], [0.073, 4.454, 19.17], [5.124, 2.344, 23.577], [10.367, 2.391, 21.624], [5.113, 5.233, 18.145], [5.125, 4.785, 23.641], [10.4, 7.635, 19.484], [10.365, 7.642, 21.636], [8.621, 7.599, 23.597], [6.917, 0.995, 18.038], [6.873, 2.389, 21.622], [7.101, 6.513, 18.048], [8.624, 0.979, 22.108], [7.083, 2.377, 19.546], [5.126, 6.227, 22.119], [6.876, 3.638, 23.21], [5.074, 9.107, 19.699], [1.538, 8.87, 19.191], [1.895, 0.063, 15.548], [1.79, 10.058, 17.445], [3.374, 8.894, 23.214], [6.876, 5.114, 21.827], [1.625, 10.041, 23.636], [8.66, 4.998, 18.672], [5.123, 10.041, 23.637], [1.621, 7.599, 23.589], [8.626, 4.787, 23.643], [1.79, 5.023, 18.263], [3.192, 2.363, 19.4], [6.874, 8.893, 23.217], [10.097, 6.509, 17.822], [1.624, 6.228, 22.119], [6.875, -0.139, 21.822], [3.372, 7.639, 21.634], [8.618, 6.463, 20.075], [3.515, 4.347, 19.239], [3.245, 7.248, 15.887], [8.651, 0.934, 15.946], [8.283, 4.811, 13.677], [9.445, 3.227, 15.027], [8.784, 5.447, 11.27], [3.758, 9.241, 13.291], [1.176, 8.16, 16.45], [3.529, 1.08, 14.182], [4.389, 3.033, 14.712], [6.106, 9.196, 12.798], [6.88, 7.579, 16.258], [3.665, 8.956, 17.45], [10.078, 7.559, 15.55], [6.193, 0.154, 9.533], [8.689, 8.648, 16.548], [0.004, 0.645, 14.535], [2.049, 5.308, 16.275], [-0.051, 6.087, 14.424], [5.328, 6.327, 16.325], [1.224, 4.141, 14.527], [6.922, 3.042, 15.756]]}, "notes_on_the_results": {"known_limit": "Where our DFT code holds a lanthanide's 4f shell in the core, it uses pslibrary's PAW files with an added f projector. That projector was set by agreement with VASP, so a repeat in VASP isn't wholly independent. "}, "run_times": ["melt and quench of 2 cells with the learned potential PET-MAD, 64 runs (166 atoms): 3,091 to 5,809 s each on 4 vCPUs (AMD EPYC, Intel Xeon).", "r²SCAN relaxation in our DFT code, 128 runs (166 atoms): 147 to 1,119 s each on 16 vCPUs (AMD EPYC, Intel Xeon).", "HSE06 single point in our DFT code, 4 runs (166 atoms): 480 to 665 s each on 16 vCPUs (AMD EPYC)."]}